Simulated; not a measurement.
{"material": "amorphous Zn₇₆Hf₂₄ oxide", "nominal_atomic_percent": {"Hf": 10.71, "O": 55.36, "Zn": 33.93}, "how_its_cells_were_made": "The learned potential PET-MAD-S 1.6 cooled 6 melts of about 102 atoms (starting temperature 3800 to 4300 K) at 84 to 95 K/ps, with its pressure corrected to DFT's, to 45% of their starting temperature, and then to 300 K in a few ps. VASP, in r²SCAN+rVV10 without spin, then relaxed each glass's atoms and volume at 0 K. Springs kept the hot anions from pairing. So fast a quench leaves more disorder than a real glass has, and the composition may really crystallise or unmix.", "cell": "Number 6 of 6. One cell's values scatter about the glass's.", "atoms_in_the_cell": {"Hf": 11, "O": 57, "Zn": 35}, "structure": {"method": "A learned potential's quench, last relaxed in r²SCAN+rVV10 by our DFT code.", "cubic_cell_side_angstrom": 10.851, "positions_angstrom": {"Hf": [[1.15, 3.65, 9.11], [4.46, 7.83, 3.01], [3.76, 1.11, 10.28], [7.17, 8.04, 7.08], [5.49, 3.34, 4.95], [1.87, 6.84, 8.35], [10.4, 6.28, 0.9], [4.42, 9.73, 8.09], [6.92, 1.5, 2.21], [5.96, 10.39, 5.25], [7.63, 6.34, 4.1]], "O": [[6.27, 1.65, 5.6], [10.2, 4.23, 1.97], [2.73, 5.19, 9.28], [3.44, 3.25, 4.8], [4.0, 6.11, 3.99], [0.81, 6.54, 2.64], [0.74, 4.9, 10.79], [4.89, 8.71, 4.83], [3.06, 0.86, 3.21], [5.17, 10.46, 9.74], [7.83, 6.26, 8.11], [5.66, 2.88, 3.01], [9.22, 0.54, 6.15], [10.6, 10.77, 8.72], [9.0, 8.67, 7.7], [2.95, 4.09, 1.7], [1.58, 0.82, 5.67], [4.96, 1.33, 1.05], [8.02, 1.15, 9.04], [3.35, 6.94, 1.32], [0.3, 5.32, 7.89], [0.87, 2.11, 2.67], [6.42, 7.29, 2.79], [0.21, 3.86, 4.68], [0.17, 2.58, 7.59], [8.82, 5.53, 10.59], [9.46, 8.11, 0.8], [2.7, 3.22, 7.65], [7.57, 2.57, 0.58], [8.54, 3.56, 6.8], [8.89, 6.27, 2.52], [5.26, 4.37, 6.75], [4.86, 2.45, 9.3], [2.01, 2.24, 10.38], [4.12, 10.74, 6.26], [10.62, 0.28, 0.78], [6.63, 7.79, 10.49], [6.51, 6.68, 5.78], [2.88, 0.2, 8.6], [5.23, 7.83, 7.78], [0.89, 8.27, 7.26], [10.4, 9.7, 3.37], [6.08, 0.0, 3.33], [5.25, 5.32, 9.98], [9.42, 6.53, 5.19], [7.15, 4.49, 4.54], [0.26, 7.26, 9.8], [10.14, 2.83, 10.0], [2.85, 6.31, 6.67], [8.43, 1.77, 3.54], [3.2, 8.21, 9.28], [7.74, 10.73, 1.04], [2.62, 8.92, 3.48], [2.45, 10.51, 0.49], [6.43, 10.0, 7.33], [4.8, 9.12, 1.41], [7.63, 9.08, 5.23]], "Zn": [[6.34, 9.64, 0.25], [4.91, 7.21, 9.64], [3.82, 2.58, 2.49], [7.07, 5.87, 9.94], [6.56, 2.02, 9.87], [4.36, 10.72, 2.29], [10.4, 5.43, 3.73], [0.85, 8.35, 3.25], [1.7, 2.36, 4.42], [10.46, 4.13, 6.44], [9.64, 6.12, 8.85], [7.14, 4.93, 6.81], [8.21, 2.12, 5.5], [1.01, 0.4, 10.07], [10.0, 2.74, 3.24], [4.4, 4.17, 8.52], [2.98, 4.5, 6.19], [3.54, 5.26, 0.24], [2.75, 10.38, 4.75], [0.19, 0.71, 6.98], [3.08, 8.68, 0.41], [9.2, 10.12, 4.72], [1.12, 3.41, 1.22], [2.57, 5.65, 2.79], [9.17, 2.57, 8.34], [9.06, 3.73, 0.49], [9.46, 9.82, 1.62], [2.92, 1.43, 7.02], [9.15, 1.02, 10.65], [4.49, 6.92, 5.84], [8.4, 10.61, 7.79], [10.28, 7.67, 6.34], [10.6, 8.9, 8.94], [7.67, 7.5, 1.3], [1.37, 0.39, 2.03]]}}, "density": {"method": "The volume that VASP's r²SCAN+rVV10 gave after the learned potential's quench.", "known_error": "It was 4% from the measured density (root mean square) in 45 oxide glasses and dense films.", "g_per_cm3": 6.71}, "thermal_conductivity": {"method": "Calculated by the harmonic theory of Allen and Feldman, in r²SCAN+rVV10 without spin, by our plane-wave PAW DFT code. That relaxed the cell's atoms again at its volume, to 0.003 eV/Å, and found its force constants by perturbation theory, at 500 eV and Γ. They were interpolated to 4×4×4 wavevectors, with the long-ranged forces of the Born charges. A mode's diffusivity sums its couplings to the others by the heat flux, and we gave that sum's delta function a Gaussian's standard deviation of 0.9 meV, which is four spacings of the lower half of the modes. The modes have Bose–Einstein statistics, and the structure is frozen at every temperature. Anharmonicity, the long free paths of sound waves, any electrons' heat and a film's interfaces are left out.", "known_error": "It usually reads low, and it failed its check on films. For about 55 bulk oxide glasses at room temperature, it gave a median 0.8 of the measured value, and 0.65 to 1.1 for eight in ten. About a quarter of those were measured as diffusivities, which we multiplied by our own heat capacities. For 19 oxide and nitride films the median was 0.8 too, but that range was 0.5 to 1.6, and it predicted the changes between one laboratory's films no better than assuming none. In–Zn and In–Ga–Zn oxides read 0.45 to 0.75, and no oxide of Hf or Zr could be checked. Other temperatures are nearly unchecked, and the cold values can be much lower still, as Si₃N₄'s was at 100 K.", "at_300_k_w_per_m_k": 0.759, "along_x_y_and_z_at_300_k_w_per_m_k": [0.802, 0.731, 0.744], "by_temperature_w_per_m_k": {"100 K": 0.426, "150 K": 0.557, "200 K": 0.65, "250 K": 0.714, "300 K": 0.759, "400 K": 0.813, "500 K": 0.843, "600 K": 0.86}}, "dielectric_response": {"method": "Perturbation theory in r²SCAN+rVV10 by our DFT code, on a shifted 2×2×2 mesh, with the ions' part from the harmonic modes at Γ. One soft mode can dominate that part in a cell.", "known_error": "These weren't themselves checked against measurements. In 356 oxide cells both constants were a median 2% above those of a method in VASP, whose static constant erred by about 25% against measured oxides. That one was 1.6 to 1.8 times too high for five of nine films with much La or Zr, and only 0.4 to 0.6 of the four highest measured constants, those of Nb₂O₅, SrTa₂O₆, LaLuO₃ and a bismuth borate.", "electronic_dielectric_constant": 4.15, "static_dielectric_constant": 15.9, "mean_born_charges_e": {"Hf": 4.9, "O": -2.24, "Zn": 2.1}}, "run_times": ["r²SCAN+rVV10 relaxation, perturbation theory with a field and Allen–Feldman sums in our DFT code (103 atoms): 804 s on 16 vCPUs (AMD EPYC)."]}